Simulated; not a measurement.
{"formula": "Na3Cr3SiS8", "space_group": "R-3m", "property": "electric field gradients and quadrupole couplings", "method": {"name": "r²SCAN", "program": "dft", "known_error": "In our tests on 74 crystals, none a known magnet or with a U, 83 quadrupole couplings lay typically 10% from the measured ones, but small ones can be far off, and in four salts with nearly degenerate d orbitals Fe's Mössbauer splittings were mostly 1.6 to 3 times too large."}, "notes": ["The gradients are for atoms at rest. Vzz is the tensor's principal value of largest size. A coupling is the size of eQVzz/h, for the isotope's tabulated quadrupole moment Q (Stone, IAEA, INDC(NDS)-0833, 2021). A site's number counts its element's sites in the structure's order.", "The remaining notes are on the crystal's structure and ground state.", "r²SCAN can choose the wrong magnetic order, or give one to a crystal that really has none."], "caution": "The crystal's structure or ground state is in some doubt; see the notes after the results.", "structure": {"cell": {"a": 6.984, "c": 19.878}, "sites": [["Na", "9d", 0.5, 0, 0.5], ["Cr", "9e", 0.5, 0, 0], ["Si", "3a", 0, 0, 0], ["S", "6c", 0, 0, 0.2666], ["S", "18h", 0.1609, 0.8391, 0.0646]], "relaxed_in": "r²SCAN", "starting_structure": "a calculated one from the Alexandria database"}, "values": {"sites": {"Na": {"Vzz_1e21_V_per_m2": -0.58, "asymmetry": 0.29, "Vzz_axis": "along c", "isotope": "23Na", "quadrupole_coupling_size_MHz": 1.47, "highest_NQR_line_MHz": 0.744}, "Cr": {"Vzz_1e21_V_per_m2": 0.78, "asymmetry": 0.3, "isotope": "53Cr", "quadrupole_coupling_size_MHz": 2.81, "highest_NQR_line_MHz": 1.43}, "Si": {"Vzz_1e21_V_per_m2": 0.119, "asymmetry": 0.75}, "S1": {"Vzz_1e21_V_per_m2": -0.94, "asymmetry": 0.15, "isotope": "33S", "quadrupole_coupling_size_MHz": 1.57, "highest_NQR_line_MHz": 0.789}, "S2": {"Vzz_1e21_V_per_m2": 5.46, "asymmetry": 0.39, "isotope": "33S", "quadrupole_coupling_size_MHz": 9.16, "highest_NQR_line_MHz": 4.7}}}, "ground_state": {"method": "r²SCAN", "program": "dft", "energy_above_hull_meV_per_atom": 13, "magnetic_order": "antiferromagnetic"}, "notes_on_the_results": {"notes": ["The gradients are those of the magnetic state, whose order, uneven filling of the orbitals or slight distortion can give a site a gradient or an asymmetry that the structure's symmetry forbids. Where it makes a site's atoms differ, the largest is given. Vzz runs from −0.94 to −0.68 at S1 and from +5.19 to +5.46 at S2. An NQR line leaves out the hyperfine field of that order, which would split it.", "The remaining notes are on the crystal's structure and ground state.", "In its magnetic order, a distortion strains the crystal by up to 0.3% and shifts atoms by up to 0.03 Å, which is averaged out in the structure that is given.", "Without a U, the gap in r²SCAN of a compound with moments on an open d shell can be several times too narrow."]}, "run_times": {"this_property": ["r²SCAN single point with electric field gradients (30 atoms, 100 k-points, spin-polarised): 67 s on 16 vCPUs (Intel Xeon)."]}}